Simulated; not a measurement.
{"formula": "LiMo2SbO8", "space_group": "C2/c", "property": "Bader charges", "method": {"name": "r²SCAN, with Bader's analysis of the density", "program": "our DFT code", "known_error": "In our tests on over 100 crystals, our DFT code's and VASP's mean charges of an element differed by 0.01 e in the median, and by about 0.3 e at most, in perchlorates, where our DFT code's match a calculation with all the electrons."}, "notes": ["Sites are numbered by element in the order of the structure's list, and are given only where an element's atoms differ by 0.05 e or more.", "A Bader charge is not an oxidation state: in a salt it's usually smaller, and in an alloy it also counts how the atoms share the space.", "Our own script averages the atoms' charges, and gives any maximum of the density on a bond between two like atoms of a non-metal or metalloid to those atoms.", "The values leave out spin–orbit coupling.", "The remaining notes are on the crystal's structure and ground state.", "The gap in r²SCAN is typically 20 to 30% too narrow, by our tests."], "structure": {"cell": {"a": 21.672, "b": 4.943, "c": 5.56, "beta": 100.37}, "sites": [["Li", "4c", 0.25, 0.25, 0], ["Mo", "8f", 0.1387, 0.2481, 0.2825], ["Sb", "4e", 0, 0.69, 0.25], ["O", "8f", 0.0526, 0.4097, 0.1175], ["O", "8f", 0.1048, 0.0454, 0.487], ["O", "8f", 0.1612, 0.4542, 0.9551], ["O", "8f", 0.2102, 0.0931, 0.2811]], "relaxed_in": "r²SCAN", "starting_structure": "a calculated one from the Materials Project"}, "values": {"mean_charges_e": {"Li": 0.92, "Mo": 2.82, "Sb": 2.03, "O": -1.07}, "charges_of_unlike_sites_e": {"O1": -1.27, "O2": -1.03, "O3": -1.05, "O4": -0.96}, "mean_basin_volumes_Å3": {"Li": 3.1, "Mo": 9.0, "Sb": 18.3, "O": 13.4}}, "ground_state": {"method": "r²SCAN", "program": "our DFT code", "energy_above_hull_meV_per_atom": 6, "magnetic_order": "none"}, "run_times": {"this_property": ["Our DFT code, r²SCAN single point with Bader charges (24 atoms, 144 k-points): 13 s on 16 vCPUs (AMD EPYC)."]}}